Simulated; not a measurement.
{"formula": "Cu2VSe4", "space_group": "P-42m", "property": "electric field gradients and quadrupole couplings", "method": {"name": "r²SCAN+rVV10", "program": "dft", "known_error": "In our tests on 74 crystals, 83 quadrupole couplings of various elements lay typically 10% from the measured ones, and within 25% four times in five, though small ones can be far off."}, "notes": ["The gradients are for atoms at rest. Vzz is the tensor's principal value of largest size. A coupling is the size of eQVzz/h, for the isotope's tabulated quadrupole moment Q (Stone, IAEA, INDC(NDS)-0833, 2021)."], "caution": "Some of these results are doubtful; see the notes after them.", "structure": {"cell": {"a": 5.505, "c": 5.314}, "sites": [["Cu", "2e", 0.5, 0, 0], ["V", "1a", 0, 0, 0], ["Se", "4n", 0.2374, 0.2374, 0.2568]], "relaxed_in": "r²SCAN+rVV10", "starting_structure": "a calculated one from the Alexandria database"}, "values": {"sites": {"Cu": {"Vzz_1e21_V_per_m2": -1.1, "asymmetry": 0.28, "Vzz_axis": "at right angles to c", "isotope": "63Cu", "quadrupole_coupling_size_MHz": 5.87, "highest_NQR_line_MHz": 2.97}, "V": {"Vzz_1e21_V_per_m2": -0.66, "asymmetry": 0.0, "isotope": "51V", "quadrupole_coupling_size_MHz": 0.829, "highest_NQR_line_MHz": 0.178}, "Se": {"Vzz_1e21_V_per_m2": -10.7, "asymmetry": 0.49}}}, "ground_state": {"method": "r²SCAN+rVV10", "program": "dft", "energy_above_hull_meV_per_atom": 81, "magnetic_order": "none"}, "notes_on_the_results": {"notes": ["By Löwdin's projections, Cu's d orbitals hold 9.66 electrons, and dxy + dx²−y² − (dxz + dyz)/2 − dz² is +0.05, with z along the axis of Vzz. These counts move charge from anions to cations, so they compare only between sites with like neighbours, and to about 0.03 electron. A positive imbalance makes Vzz more positive, but uneven p orbitals, which aren't counted, often outweigh it.", "At V and Se, a coarser mesh of k-points may change the gradient by up to a quarter, or by 0.04 × 10²¹ V/m² where it is small."]}, "run_times": {"this_property": ["r²SCAN+rVV10 single point with electric field gradients, 2 runs (7 atoms): 15 s (1,152 k-points) and 21 s (2,420 k-points) on 16 vCPUs (AMD EPYC).", "r²SCAN+rVV10 single point (7 atoms, 588 k-points): 52 s on 4 vCPUs (AMD EPYC).", "Together these used 13 vCPU-minutes."]}}